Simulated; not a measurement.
{"formula": "SrYF5", "space_group": "C2/c", "property": "point defect", "of": {"defect": "Mn on Y's site"}, "method": {"name": "HSE06 supercell at one k-point, with the atoms held where r²SCAN left them after a search in PBEsol, and corrected for its size", "program": "VASP 6.6.1, with our DFT code for the band gap and the permittivities, and pydefect 0.10.1 for the correction", "known_error": "Twelve levels of V to Ni in five semiconductors, none an oxide or halide, lay 0.2 eV too near the valence band on average and up to 0.75."}, "notes": ["Charges from +5 to −2 were calculated, in a supercell of 56 atoms whose images lie 9.8 Å apart. There, at one mean-value k-point, away from Γ, VASP relaxed 49 defect structures with PBEsol, and then, with r²SCAN, the best at each charge that the defect held. A relaxation stops, often at its first step in the second functional, once it is predicted to gain under 4 meV more in the first or 8 meV in the second, and that gain is counted. One that runs out of steps may have up to 50 meV left. The size correction (after Kumagai and Oba) uses a static permittivity of 8 to 32 by axis.", "The remaining notes are on the crystal's structure and ground state.", "The gap of a halide in r²SCAN is typically 25 to 35% too narrow, by our tests."], "caution": "Some of these results are doubtful; see the notes after them.", "values": {"stable_charges": null, "transition_levels": null}, "structure": {"cell": {"a": 4.289, "b": 15.66, "c": 5.673, "beta": 93.2}, "sites": [["Sr", "4e", 0, 0.1766, 0.25], ["Y", "4e", 0, 0.4239, 0.25], ["F", "4e", 0, 0.8757, 0.25], ["F", "8f", 0.0081, 0.3106, 0.0007], ["F", "8f", 0.2354, 0.4617, 0.6028]], "relaxed_in": "r²SCAN", "starting_structure": "a calculated one, made by putting other elements into a structure from the Materials Project or the Crystallography Open Database and relaxing it with the learned potential PET-OMat"}, "ground_state": {"method": "r²SCAN", "program": "our DFT code", "energy_above_hull_meV_per_atom": 16, "magnetic_order": "none"}, "notes_on_the_results": {"notes": ["VASP then ran HSE06 on seven of the defect's structures and on the perfect cell, with the atoms held. Those are the states that were stable in r²SCAN or might become so, with any other spin that lay lowest in PBEsol but that neither of the two could hold, and the hybrid hasn't tested any other charge. The valence-band top is the perfect cell's highest level, moved by r²SCAN's step from its k-point to the true top, and the gap of 9.5 eV is HSE06's by our DFT code.", "Its levels in HSE06 aren't settled, since not every run finished soundly.", "Counting from the valence-band top, the study from r²SCAN's energies, in the same gap, has (+4/+1) at 0.99 eV; (+1/0) at 2.97 eV; (0/−1) at 3.92 eV; (−1/−2) at 9.42 eV.", "These further numbers aren't settled. By HSE06's own states, at +4, +3, +1, 0, −1 and −2, (+4/+1) lies 0.69 eV above the valence-band top, (+1/0) lies 2.39 eV above the valence-band top and (0/−1) lies 3.59 eV above the valence-band top."]}, "run_times": {"this_property": ["Our DFT code, r²SCAN single point (14 atoms, 48 k-points): 7 s on 4 vCPUs (AMD EPYC).", "Our DFT code, HSE06 single point with band energies (14 atoms, 36 k-points, bands at 3 k-points): 39 s on 16 vCPUs (AMD EPYC).", "Our DFT code, r²SCAN single point with band energies (14 atoms, 108 k-points, bands at 4 k-points): 11 s on 4 vCPUs (AMD EPYC).", "Our DFT code, r²SCAN DFPT Γ-point phonons, permittivity and Born charges with their ground state (14 atoms, 48 k-points, further k-points of its own for the field's response): 29 s on 16 vCPUs (AMD EPYC).", "pydefect, finite-size charge corrections, 54 runs: 2 to 3 s each on 4 vCPUs, summing to 1.9 min.", "Its runs, timed or not, include those on the perfect crystal, and the semilocal search for the defect's structures."]}}